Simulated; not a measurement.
{"formula": "BaMnNpO5", "space_group": "C2/c", "property": "refractive index and optical absorption", "method": {"name": "r²SCAN+U by independent particles, moved to HSE06's gap, without excitons, local fields, phonons or spin–orbit coupling", "program": "dft", "known_error": "We have no test on magnets, and in our tests on 54 other crystals with direct gaps over 1.2 eV, it missed the refractive index measured below the gap by 3% on average."}, "notes": ["In a magnet one shift for all transitions is crude, and those within an ion's own shell, which colour many such crystals, are missing. With Np, spin–orbit coupling could lower the edge by anything from almost nothing to about 1.2 eV, and no value from this spectrum is corrected for that. If p, d or f levels of Np form a band edge, spin–orbit coupling mixes them, which can brighten a weak or forbidden transition, though not one that parity forbids, and can shrink the spread between polarisations. r²SCAN+U misplaces the f levels of Np, so the transitions from or to them are unreliable.", "Spin–orbit coupling, which is left out, splits a partly filled f shell, and may change the gap and this spectrum markedly.", "The onsets share the error of HSE06's gap. We have no test on such magnets, and in our tests on four magnetic dioxides of actinides HSE06 missed the measured gap by 0.3 eV on average.", "Coordinates of k are in the reciprocal axes of the conventional cell.", "The remaining notes are on the crystal's structure and ground state.", "A partly filled 5f shell has several states in r²SCAN, and a calculation can end in one that is up to 0.1 eV per atom above the lowest, with another gap and another ranking of the magnetic orders.", "The ground state's moments on neptunium are the spins alone, without the orbital moments that spin–orbit coupling brings. The real moments on neptunium, and their order, may be quite different, or they may vanish.", "r²SCAN puts the filled 5f levels of neptunium too high and the empty ones too low, so the real gap may be much wider than r²SCAN's, as it was by 1.5 to 2 eV in our tests of three dioxides.", "With spin–orbit coupling a gap in r²SCAN+U is usually too narrow, so it needn't be nearer the real one than the gap without.", "r²SCAN+U can choose the wrong magnetic order, or give one to a crystal that really has none."], "caution": "The crystal's structure or ground state is in some doubt; see the notes after the results.", "values": {"refractive_index_at_long_wavelengths": 2.13, "electronic_permittivity": 4.53, "refractive_index_at_589_nm": 2.27, "refractive_index_at_589_nm_by_polarisation": {"at 14° from c": 2.15, "along b": 2.31, "at 38° from a": 2.34}, "birefringence_at_long_wavelengths": 0.146, "birefringence_at_589_nm": 0.184, "abbe_number": null, "onset_of_direct_absorption_at_1_per_μm_eV": 2.72, "onset_above_band_gap_eV": 0.33, "onset_of_direct_absorption_at_10_per_μm_eV": 2.95, "direct_absorption_at_589_nm_per_μm": 0, "efficiency_of_an_ideal_solar_cell_0.5_μm_thick_by_direct_absorption_percent": 7.5}, "structure": {"cell": {"a": 7.332, "b": 9.915, "c": 8.071, "beta": 114.5}, "sites": [["Ba", "4e", 0, 0.3291, 0.25], ["Mn", "4e", 0, 0.6908, 0.25], ["Np", "4a", 0, 0, 0], ["O", "4e", 0, 0.0629, 0.25], ["O", "8f", 0.09, 0.1947, 0.5902], ["O", "8f", 0.2084, 0.4441, 0.9068]], "relaxed_in": "r²SCAN+U (U = 1.7 eV on Mn)", "starting_structure": "a calculated one from the Alexandria database"}, "ground_state": {"method": "r²SCAN+U", "program": "dft", "energy_above_hull_meV_per_atom": 61, "magnetic_order": "ferromagnetic"}, "notes_on_the_results": {"notes": ["Every transition is moved up by 1.02 eV, which makes the least direct gap 2.56 eV, as in HSE06. The band gap in HSE06 is 2.39 eV, and without phonons nothing is absorbed between the two.", "The transition across r²SCAN+U's least direct gap, at the zone-boundary point k = (0, 1, 0), is forbidden or nearly so: its Kane energy 2|p|²/m is under 0.01 eV. The first transition at that point whose mean Kane energy is 1 eV or more lies 1.89 eV higher.", "Some polarisation reaches 1 per μm at 2.70 eV, and at 2.79 eV all of them do, a spread of 0.08 eV. The first polarisation lies nearly perpendicular to the bc plane and the last at 3° from c, 84° apart.", "Up to 10 eV, the mean ε₂, smoothed by 0.1 eV, has peaks of 4.0 at 4.5 eV, 4.0 at 7.8 eV and 3.9 at 8.8 eV.", "The mean index rises by 0.1669 from 656 to 486 nm, for an Abbe number of 7.6, which doesn't count, since the crystal absorbs at or near those wavelengths.", "Sunlight (AM1.5G) offers 7.6 mA/cm² above the band gap of 2.39 eV, of which a film 500 nm thick on a mirror, with no reflection at its front, absorbs 3.9 by direct transitions. With only the radiative loss of a perfect absorber with that gap, a film's efficiency would be 7.5%.", "The remaining notes are on the crystal's structure and ground state.", "The gap depends on the magnetic order: on the k-points of the final runs in r²SCAN+U, an order with opposed spins at +4.4 meV per Mn or Np atom has a gap about 0.3 eV wider than the given order's."]}, "run_times": {"this_property": ["HSE06 single point with band energies, 2 runs (16 atoms, 30 k-points, bands at 4 k-points, spin-polarised): 3.4 to 5.4 min each on 16 vCPUs (AMD EPYC).", "PBEsol+U single point, 2 runs (16 atoms, 12 k-points, spin-polarised): 15 to 21 s each on 4 vCPUs (Intel Xeon).", "PBEsol+U search for the lowest filling of the orbitals (16 atoms, 12 k-points, spin-polarised, light settings): 4.3 min on 4 vCPUs (Intel Xeon).", "r²SCAN+U single point with independent-particle optics, 2 runs (16 atoms, 180 k-points, spin-polarised): 56 s (1 k-point for the optics, 69 empty bands) and 15 min (99 empty bands, k·p interpolation between the k-points) on 16 vCPUs (AMD EPYC).", "Together these used 6.9 vCPU-hours."]}}